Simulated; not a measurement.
{"material": "amorphous Zr₆₀Ta₄₀ oxide", "family": "amorphous high-κ oxides", "design": {"base": "Zr", "second": "Ta", "second_percent": 40, "third": null, "third_percent": 0, "fourth": null, "fourth_percent": 0, "nitrogen": 0}, "nominal_atomic_percent": {"O": 68.75, "Ta": 12.5, "Zr": 18.75}, "method": "One cell of this glass, which learned potentials quenched from the melt and DFT then relaxed. One cell's values scatter about the glass's. Springs kept the hot anions from pairing. So fast a quench leaves more disorder than a real glass has, and the composition may really crystallise or unmix. VASP then calculated the cells in r²SCAN+rVV10 at one k-point, without spin. A cell counts as relaxed if no force is over 0.15 eV/Å. A learned potential proposes how the ions follow a strain or a field, and directions in which it slides are pinned. That can leave one cell's modulus a fifth too high. The moduli are Voigt's averages, an upper bound. Neighbours are counted within 1.32 times the cation's usual distance to its three nearest anions, and their means are over the cations. The mean bond length averages each kind of bond's median. The formation energy is from the elements' crystals and molecules, whose runs had their own cutoff and k-meshes, with no correction. The electrons' responses are plain r²SCAN's. The spectrum is of independent electrons on a finer mesh, with the empty bands raised by HSE06's shift. Tauc's line is fitted where α is 30,000 to 200,000 per cm, and no gap is given where it ends well below the cells' lowest transitions. The index is at 633 nm, from ε∞ in a finite field, with that spectrum's dispersion.", "check_against_measurements": {"summary": "Against measurements on dense films and bulk glasses of oxides and oxynitrides, this method's mean error, and its root-mean-square error in a change, were: density 1% low and 5% (45 cases); Young's modulus 18% low and 21% (29 cases); index 1% high and 3% (34 cases); dielectric constant κ 3% low and 37% (76 cases); Tauc gap 13% low and 23% (31 cases, and 1 with no value). Over amorphous materials of all sorts, they were 1% high and 2% for 50 bond lengths, and 1% high and 13% for 53 coordination numbers. No formation energy or thermal conductivity was compared.", "properties": {"density": {"bar": "met", "least_change_taken_as_resolved": "12%"}, "Young's modulus": {"bar": "missed, with an error in a change of 21% (23% among films), against a bar of 11% and 64% for predicting no change", "least_change_taken_as_resolved": "26%"}, "refractive index": {"bar": "missed, with an error in a change of 4.1% among films, against a bar of 3.5% and 19% for predicting no change", "least_change_taken_as_resolved": "7%"}, "dielectric constant κ": {"bar": "missed, with an error in a change of 37% (45% among films), against a bar of 15% and 90% for predicting no change", "least_change_taken_as_resolved": "57%"}, "Tauc gap": {"bar": "missed, with an error in a change of 23%, against a bar of 9% and 39% for predicting no change", "least_change_taken_as_resolved": "26%"}, "mean bond length": {"bar": "missed, with an error in a change of 2.7% among films, against a bar of 2% and 22% for predicting no change", "least_change_taken_as_resolved": "4%"}, "mean coordination number": {"bar": "missed, with an error in a change of 13% (15% among films), against a bar of 10% and 69% for predicting no change", "least_change_taken_as_resolved": "17%"}}}, "known_limit": "In the comparison with measurements, five of nine films with much La or Zr had a calculated κ of 1.6 to 1.8 times the measured one, though two of LaLuO₃ had a third too little. So a rise in κ that comes from adding either may not be real.", "atoms_in_the_cell": {"O": 66, "Ta": 12, "Zr": 18}, "density_g_per_cm3": 6.571, "youngs_modulus_gpa": 115.436, "mean_coordination": 6.3, "mean_bond_length_angstrom": 2.08, "formation_energy_ev_per_atom": -3.385, "static_dielectric_constant": 19.585, "refractive_index": 2.158, "tauc_gap_ev": 4.941, "bulk_modulus_gpa": 76.364, "shear_modulus_gpa": 46.246, "electronic_dielectric_constant": 4.484, "hse06_gap_between_levels_at_gamma_ev": 4.787, "failures": [], "structure_from_the_learned_potential": {"cubic_cell_side_angstrom": 10.778, "positions_angstrom": {"O": [[4.459, 1.392, 2.585], [3.753, 1.097, 0.03], [6.626, 3.272, 4.966], [9.976, 8.341, 0.174], [2.332, 9.216, 6.202], [10.151, 2.991, 4.812], [9.772, 1.25, 7.142], [1.287, 6.926, 1.39], [2.427, 9.356, 1.121], [7.702, 2.728, 7.951], [6.931, 5.957, 4.27], [0.775, 6.722, 6.391], [4.639, 10.006, 5.697], [2.616, 7.766, 3.652], [4.655, 6.155, 1.964], [1.806, 4.153, 1.542], [1.802, 3.86, 6.345], [1.705, 1.574, 1.479], [1.161, 0.62, 3.998], [1.642, 4.948, 4.156], [8.073, 7.927, 2.459], [0.196, 9.396, 7.69], [7.146, 5.271, 1.97], [9.947, 2.552, 10.633], [3.388, 7.134, 7.121], [6.884, 2.731, 0.16], [1.375, 1.049, 6.527], [9.33, 10.727, 9.25], [9.831, 5.716, 3.7], [7.951, 9.658, 7.403], [6.767, 0.89, 6.386], [4.429, 3.516, 0.476], [7.581, 8.431, 9.815], [5.95, 7.627, 6.547], [9.827, 0.515, 2.006], [4.165, 2.151, 5.351], [8.702, 6.874, 7.625], [7.537, 10.663, 1.237], [8.128, 8.264, 5.136], [8.711, 5.001, 5.769], [6.74, 0.525, 9.47], [1.548, 2.296, 8.947], [0.564, 4.696, 9.892], [7.344, 2.361, 2.831], [6.671, 5.202, 7.211], [0.954, 10.238, 10.309], [4.634, 1.578, 7.878], [5.9, 8.409, 1.302], [2.619, 10.714, 8.456], [9.474, 3.397, 2.196], [5.497, 8.139, 3.999], [3.68, 3.745, 3.207], [7.947, 5.043, 9.901], [5.453, 3.841, 8.914], [3.929, 5.863, 4.658], [9.856, 5.592, 0.936], [9.325, 0.079, 4.716], [4.386, 4.375, 6.606], [4.839, 9.575, 9.903], [2.959, 5.046, 8.718], [0.348, 7.311, 9.032], [6.817, 10.531, 3.915], [5.406, 6.315, 9.887], [10.523, 8.959, 2.844], [10.467, 4.364, 7.516], [2.517, 8.296, 9.41]], "Ta": [[8.049, 0.729, 7.977], [3.275, 4.116, 5.083], [7.545, 6.673, 5.984], [3.288, 2.605, 1.678], [6.55, 9.548, 10.771], [1.453, 4.038, 8.389], [10.644, 1.25, 5.269], [1.045, 8.124, 10.721], [3.092, 10.17, 10.236], [6.193, 7.032, 2.665], [1.612, 7.965, 7.488], [0.015, 4.011, 0.808]], "Zr": [[3.348, 0.511, 6.605], [6.661, 9.603, 5.755], [0.943, 10.635, 2.19], [8.483, 1.901, 1.104], [9.344, 8.489, 8.786], [9.896, 7.064, 2.236], [5.876, 3.009, 6.866], [5.887, 1.56, 3.964], [2.757, 6.013, 2.731], [6.23, 4.826, 0.132], [3.804, 7.973, 5.219], [8.638, 9.91, 3.005], [8.518, 4.686, 8.12], [4.761, 5.869, 8.113], [0.494, 0.534, 8.522], [0.053, 4.968, 5.48], [5.281, 2.073, 9.816], [8.105, 4.215, 3.683]]}}, "structure_relaxed_by_dft": {"cubic_cell_side_angstrom": 10.716, "positions_angstrom": {"O": [[4.356, 1.32, 2.614], [3.733, 1.068, 0.068], [6.587, 3.25, 4.938], [9.909, 8.224, 0.175], [2.291, 9.227, 6.118], [10.073, 2.968, 4.769], [9.703, 1.285, 7.135], [1.28, 6.858, 1.363], [2.447, 9.283, 1.121], [7.622, 2.721, 7.963], [6.877, 5.902, 4.253], [0.769, 6.714, 6.3], [4.612, 9.987, 5.63], [2.583, 7.756, 3.549], [4.67, 6.074, 1.881], [1.859, 4.157, 1.518], [1.797, 3.843, 6.306], [1.585, 1.624, 1.446], [1.204, 0.641, 4.002], [1.645, 4.927, 4.103], [8.023, 7.852, 2.422], [0.187, 9.386, 7.649], [7.137, 5.246, 1.962], [9.893, 2.455, 10.515], [3.374, 7.158, 7.018], [6.842, 2.757, 0.159], [1.351, 1.091, 6.542], [9.261, 10.668, 9.241], [9.762, 5.656, 3.678], [7.916, 9.598, 7.377], [6.725, 0.891, 6.36], [4.381, 3.489, 0.473], [7.536, 8.319, 9.78], [5.951, 7.587, 6.564], [9.778, 0.482, 2.033], [4.132, 2.167, 5.336], [8.678, 6.827, 7.575], [7.504, 10.559, 1.24], [8.101, 8.217, 5.078], [8.656, 4.946, 5.752], [6.703, 0.523, 9.459], [1.598, 2.309, 8.936], [0.551, 4.66, 9.86], [7.259, 2.318, 2.79], [6.643, 5.173, 7.183], [0.946, 10.136, 10.282], [4.6, 1.591, 7.85], [5.81, 8.383, 1.317], [2.581, 10.653, 8.422], [9.433, 3.281, 2.167], [5.503, 8.103, 4.001], [3.694, 3.705, 3.182], [7.879, 5.072, 9.875], [5.387, 3.877, 8.886], [3.916, 5.868, 4.576], [9.809, 5.449, 0.958], [9.297, 0.032, 4.742], [4.362, 4.403, 6.565], [4.832, 9.497, 9.751], [2.922, 5.127, 8.651], [0.349, 7.268, 8.941], [6.798, 10.462, 3.902], [5.352, 6.358, 9.834], [10.491, 8.869, 2.822], [10.416, 4.359, 7.478], [2.524, 8.221, 9.329]], "Ta": [[7.989, 0.743, 7.954], [3.265, 4.118, 5.039], [7.524, 6.624, 5.942], [3.241, 2.556, 1.662], [6.505, 9.466, 10.699], [1.458, 4.049, 8.347], [10.586, 1.246, 5.263], [1.048, 8.066, 10.641], [3.104, 10.074, 10.171], [6.18, 6.982, 2.652], [1.599, 7.956, 7.415], [0.053, 3.871, 0.813]], "Zr": [[3.314, 0.529, 6.566], [6.625, 9.535, 5.741], [0.953, 10.544, 2.215], [8.405, 1.825, 1.059], [9.28, 8.442, 8.731], [9.85, 6.969, 2.18], [5.831, 3.026, 6.831], [5.833, 1.529, 3.956], [2.767, 5.957, 2.659], [6.142, 4.846, 0.146], [3.745, 7.982, 5.108], [8.595, 9.818, 3.023], [8.476, 4.671, 8.115], [4.747, 5.918, 8.043], [0.477, 0.58, 8.532], [0.052, 4.948, 5.44], [5.242, 2.093, 9.771], [8.055, 4.155, 3.654]]}}, "run_times": ["melt and quench on the learned potential PET-MAD-S 1.6 (with VASP's single points, to correct its pressure), 6 runs (96 to 99 atoms): 2,937 to 3,166 s each on 4 vCPUs (Intel Xeon).", "r²SCAN+rVV10 relaxation in VASP, 6 runs (96 to 99 atoms): 292 to 1,304 s each on 16 vCPUs (AMD EPYC, Intel Xeon).", "r²SCAN response to a field in VASP, 4 runs (96 to 99 atoms): 1,890 to 2,385 s each on 16 vCPUs (AMD EPYC, Intel Xeon).", "r²SCAN+rVV10 force constants in VASP, 4 runs (96 to 99 atoms): 435 to 702 s each on 16 vCPUs (AMD EPYC, Intel Xeon).", "r²SCAN+rVV10 elastic constants in VASP, 6 runs (96 to 99 atoms): 502 to 1,195 s each on 16 vCPUs (AMD EPYC, Intel Xeon).", "HSE06 levels in VASP, 4 runs (96 to 99 atoms): 176 to 360 s each on 16 vCPUs (AMD EPYC, Intel Xeon).", "r²SCAN optical spectrum in VASP, 4 runs (96 to 99 atoms): 463 to 715 s each on 16 vCPUs (AMD EPYC, Intel Xeon)."]}